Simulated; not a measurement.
{"material": "Al0.75Sc0.25N with P on 4.17% of the anion sites, stress-free", "series": ["Wurtzites with 2 P on anion sites, in a cell of 48 formula units, stress-free: the host changes", "Al0.75Sc0.25N with n P on anion sites, in a cell of 48 formula units, stress-free: the number n changes"], "method": "Plane-wave PAW DFT in our DFT code, with static nuclei, in a neutral periodic cell of 48 formula units, Al36Sc12P2N46. Structures were searched with the learned potential PET-MAD, which also proposed the steps, and relaxed on r²SCAN+rVV10's forces at the k-point (¼, ¼, ¼). Values in r²SCAN, PBEsol and LDA are each relaxed again in that functional, on its own lattice, and HSE06's are single points on the r²SCAN+rVV10 structures. Energies, gaps and charges are taken on four k-points that include Γ, after a search for lower electronic states, which also tries spin in the main method, and in the others if the gap is narrow. A gap is between the last filled and the first empty level there, a defect's included. The smooth cutoff is centred at 570 eV, or 510 eV in HSE06. The cell's size and c/a are free, and it keeps its hexagonal shape. The cations are in one fixed quasi-random arrangement. Coordinations are Hoppe's effective ones, with their weighted bond lengths. The dopants' and vacancies' sites aren't searched again in the reversed state, so it can differ in energy. Uniform reversal is a climbing elastic band on which the columns of atoms along c are held in step. The atoms are otherwise free. A barrier is its top over the starting state. That top wasn't tested for a second unstable direction, so a lower way may lie beside it. The polarisation is half the charge that a reversal moves along c, by Berry phases. Those phases, and the images' and the reversed state's energies, are at (¼, ¼, ¼). The steepest slope is the field along c at which the band's own path would run downhill throughout. Nothing is relaxed in a field, so it only estimates the intrinsic coercive field. Real films switch by nuclei and moving walls, at lower fields. The free path holds no atoms, and its barrier depends on the cell's size. It was searched with PET-MAD, on which its way between the saddles rests. The other methods have only the saddle that is highest in the main one.", "known_errors": ["The checks against measurements give mean differences, for r²SCAN+rVV10 unless another method is named. Our marks were set beforehand. A value's is in brackets, and changes between compositions or stresses have to be within 50% of their size, with 80% going the right way.", "The polarisation, against the remanent one of AlScN, AlBN, AlYN, AlGdN, GaScN and ZnMgO films: 7% off on 15 values (mark 10%); the changes are 37% off; 6 of 6 go the right way. This met our marks.", "The steepest slope of a uniform reversal's energy against its polarisation, in stress-free cells, against alloy films' coercive fields: 4.0 times as large on 9 values (mark 50%). This missed our marks. In clamped AlScN it's 6 times. Films switch by nuclei and moving walls.", "That slope's relative changes, against those of coercive fields: the changes are 39% off; 12 of 14 go the right way. This met our marks.", "Barriers have no measured values. Other dopants weren't checked, nor the effects of vacancies.", "VASP's r²SCAN+rVV10 differs by 1% on 6 barriers (of 228 meV per formula unit on average).", "In undoped crystals, on 24 barriers (of 409 meV per formula unit on average), the differences from the RPA are 3% for r²SCAN+rVV10, 4% for r²SCAN, 8% for PBEsol, 4% for LDA and 2% for HSE06.", "The free path is searched twice, the second time harder, and the lower sound one is kept. ", "Our DFT code warns that the Berry phases' mesh is coarse, but 2×2×4 k-points changed 7 polarisations by 0.2% at most.", "Another quasi-random arrangement of the dopants changed 12 uniform barriers by 4% on average, and 19 meV per formula unit at most."], "starting_state": {"r²SCAN+rVV10": {"a_A": 3.252, "c_A": 5.033, "c_over_a": 1.548, "mean_u": 0.3921, "least_and_most_buckling_of_a_column_A": [0.14, 0.65], "volume_per_cation_site_A3": 23.05, "by_element": {"Al": {"coordination": 3.9, "bond_A": 1.905, "bader_charge_e": 2.49}, "Sc": {"coordination": 3.9, "bond_A": 2.092, "bader_charge_e": 1.89}, "N": {"coordination": 3.8, "bond_A": 1.933, "bader_charge_e": -2.34}, "P": {"coordination": 4.2, "bond_A": 2.341, "bader_charge_e": -2.18}}}, "gap_eV": {"r²SCAN+rVV10": 3.1, "HSE06": 3.88}}, "uniform_reversal": {"by the layered hexagonal structure": {"motion": "Each buckled layer flattens, and buckles the other way.", "barrier_meV_per_formula_unit": {"r²SCAN+rVV10": 188.2, "r²SCAN": 197.3, "PBEsol": 148.3, "LDA": 144.1, "HSE06": 187.3}, "polarisation_uC_per_cm2": {"r²SCAN+rVV10": 112.0, "r²SCAN": 112.2, "PBEsol": 110.8, "LDA": 112.0}, "steepest_slope_as_a_field_there_and_back_MV_per_cm": {"r²SCAN+rVV10": [22.3, 19.6], "r²SCAN": [23.3, 20.6], "PBEsol": [18.1, 15.7], "LDA": [17.9, 15.6]}, "reversed_state's_energy_meV_per_formula_unit": {"r²SCAN+rVV10": 37.3, "r²SCAN": 37.4, "PBEsol": 33.6, "LDA": 33.6}, "r²SCAN+rVV10": {"anions'_mean_travel_against_the_cations_A": 1.079, "effective_charge_of_an_anion_over_that_travel_e": -2.99, "images": {"charge_switched_uC_per_cm2": [0.0, 6.9, 16.2, 29.5, 49.3, 78.3, 122.9, 150.9, 175.8, 194.0, 207.1, 216.9, 224.0], "energy_meV_per_formula_unit": [0.0, 9.9, 37.3, 79.5, 130.1, 172.2, 187.6, 179.1, 148.6, 108.6, 72.1, 46.5, 37.3], "largest_force_left_eV_per_A": 0.04}}, "top": {"r²SCAN+rVV10": {"a_A": 3.416, "c_A": 4.345, "c_over_a": 1.272, "mean_u": 0.509, "least_and_most_buckling_of_a_column_A": [-0.05, 0.0], "volume_per_cation_site_A3": 21.95, "by_element": {"Al": {"coordination": 4.3, "bond_A": 1.962, "bader_charge_e": 2.51}, "Sc": {"coordination": 4.7, "bond_A": 2.121, "bader_charge_e": 1.87}, "N": {"coordination": 4.3, "bond_A": 1.99, "bader_charge_e": -2.35}, "P": {"coordination": 4.9, "bond_A": 2.281, "bader_charge_e": -2.15}}}, "gap_eV": {"r²SCAN+rVV10": 1.73, "HSE06": 2.52}}}}, "lowest_free_path_found": {"search": "PET-MAD relaxed 10 paths, towards 1 reversed state. The one that was kept, by its r²SCAN+rVV10 top, began as the route by the layered hexagonal structure, taken by single columns. It has 20 high summits in PET-MAD, of which r²SCAN+rVV10 refined 2.", "barrier_meV_per_formula_unit": {"r²SCAN+rVV10": 77.9, "r²SCAN": 74.9, "PBEsol": 74.9, "LDA": 78.0, "HSE06": 74.7}, "r²SCAN+rVV10": {"barrier_eV_per_cell": 3.74, "barrier_over_the_lowest_uniform_one": 0.41, "columns_at_the_top": {"under a fifth of the way": 8, "on their way": 2, "over four fifths of the way": 14}}, "top": {"r²SCAN+rVV10": {"a_A": 3.263, "c_A": 5.075, "c_over_a": 1.555, "mean_u": 0.5331, "least_and_most_buckling_of_a_column_A": [-0.67, 0.63], "volume_per_cation_site_A3": 23.4, "by_element": {"Al": {"coordination": 3.8, "bond_A": 1.9, "bader_charge_e": 2.49}, "Sc": {"coordination": 3.9, "bond_A": 2.094, "bader_charge_e": 1.89}, "N": {"coordination": 3.8, "bond_A": 1.929, "bader_charge_e": -2.35}, "P": {"coordination": 4.2, "bond_A": 2.328, "bader_charge_e": -2.18}}}, "gap_eV": {"r²SCAN+rVV10": 2.88, "HSE06": 3.66}}}, "changes": {"from": "AlN with Sc on 25% of the cation sites, stress-free", "the barrier to uniform reversal by the layered hexagonal structure, in meV per formula unit": {"r²SCAN+rVV10": 70.8, "r²SCAN": 70.5, "PBEsol": 62.9, "LDA": 64.3, "HSE06": 72.0, "methods_agree_on_the_sign": "yes"}, "the barrier on the lowest free path found, in meV per formula unit": {"r²SCAN+rVV10": 2.7, "r²SCAN": 1.7, "PBEsol": 3.5, "LDA": 4.6, "HSE06": 2.4, "methods_agree_on_the_sign": "too close to tell"}, "the polarisation that reverses by the layered hexagonal structure, in μC/cm²": {"r²SCAN+rVV10": -4.9, "r²SCAN": -5.1, "PBEsol": -4.8, "LDA": -4.6, "methods_agree_on_the_sign": "yes"}}, "r²SCAN+rVV10_structure_at_the_top_by_the_layered_hexagonal_structure": {"cell_A": [[10.247, 0.0, 0.0], [0.0, 11.833, 0.0], [0.0, 0.0, 8.689]], "fractional_positions": {"Al": "0.9940 0.0039 0.9637; 0.1524 0.2529 0.9649; 0.9957 0.1612 0.2231; 0.1385 0.4087 0.2160; 0.9940 0.0016 0.4770; 0.1535 0.2526 0.4754; 0.9926 0.1661 0.7176; 0.1497 0.4152 0.7240; 0.9922 0.4994 0.9613; 0.9952 0.6654 0.2264; 0.1382 0.9130 0.2217; 0.9941 0.5000 0.4786; 0.1542 0.7526 0.4740; 0.9919 0.6646 0.7144; 0.1503 0.9157 0.7188; 0.3258 0.1963 0.2235; 0.5251 0.4051 0.2257; 0.5075 0.2477 0.4719; 0.3314 0.5000 0.9521; 0.5108 0.7459 0.9585; 0.5262 0.9129 0.2205; 0.5118 0.7519 0.4814; 0.5157 0.9128 0.7208; 0.8367 0.2486 0.9658; 0.6738 0.1600 0.2287; 0.6751 0.9976 0.4749; 0.8341 0.2460 0.4752; 0.6747 0.1629 0.7144; 0.8367 0.4137 0.7179; 0.6756 0.5023 0.9631; 0.8356 0.7486 0.9661; 0.8396 0.9147 0.2266; 0.6760 0.4989 0.4775; 0.8369 0.7515 0.4742; 0.6788 0.6676 0.7166; 0.8378 0.9144 0.7146", "Sc": "0.1521 0.7495 0.9682; 0.3295 0.9973 0.9566; 0.5072 0.2505 0.9754; 0.3337 0.9935 0.4901; 0.3268 0.1770 0.7187; 0.5127 0.4164 0.7200; 0.3350 0.6947 0.2236; 0.3258 0.4938 0.4843; 0.3326 0.6753 0.7191; 0.6789 0.9968 0.9683; 0.8370 0.4083 0.2230; 0.6751 0.6654 0.2236", "N": "0.9921 0.0024 0.2282; 0.1495 0.2517 0.2268; 0.9966 0.1633 0.4778; 0.1458 0.4117 0.4844; 0.9930 0.0042 0.7231; 0.1447 0.2547 0.7244; 0.9949 0.1656 0.9736; 0.1511 0.4161 0.9657; 0.0004 0.5070 0.2286; 0.1450 0.7570 0.2314; 0.9959 0.6632 0.4777; 0.1471 0.9128 0.4852; 0.9932 0.5029 0.7221; 0.1477 0.7531 0.7199; 0.9830 0.6565 0.9742; 0.1478 0.9222 0.9661; 0.5096 0.2459 0.2335; 0.3286 0.1886 0.4723; 0.5188 0.4109 0.4774; 0.3311 0.9916 0.7219; 0.5157 0.2410 0.7208; 0.3185 0.1837 0.9780; 0.5122 0.4257 0.9740; 0.5145 0.7614 0.2313; 0.3322 0.6836 0.4770; 0.5192 0.9121 0.4890; 0.3203 0.4931 0.7296; 0.5191 0.7502 0.7201; 0.3427 0.6718 0.9698; 0.5089 0.9043 0.9635; 0.6782 0.9972 0.2331; 0.8349 0.2352 0.2319; 0.6706 0.1617 0.4743; 0.8350 0.4119 0.4831; 0.6775 0.0002 0.7190; 0.8326 0.2486 0.7199; 0.6828 0.1686 0.9794; 0.8350 0.4116 0.9664; 0.6692 0.4936 0.2277; 0.8454 0.7565 0.2315; 0.6742 0.6639 0.4817; 0.8363 0.9150 0.4779; 0.6858 0.5072 0.7238; 0.8363 0.7526 0.7196; 0.6741 0.6660 0.9678; 0.8485 0.9068 0.9742", "P": "0.3334 0.0029 0.2237; 0.3325 0.4902 0.2111"}}, "run_times": ["one route's r²SCAN+rVV10 relaxations and elastic bands in our DFT code, with starts and steps from PET-MAD (96 atoms): 623 s on 8 vCPUs (AMD EPYC 9755).", "a search for paths with PET-MAD, and its r²SCAN+rVV10 saddles in our DFT code, 2 runs (96 atoms): 2,443 to 7,716 s each on 16 vCPUs (Intel Xeon Platinum 8259CL, Intel Xeon Platinum 8375C).", "r²SCAN+rVV10 single points in our DFT code, with a search for lower electronic states and Bader charges (96 atoms): 653 s on 8 vCPUs (AMD EPYC 9755).", "the phases, bands and saddle relaxed again in r²SCAN, in our DFT code, with steps from PET-MAD (96 atoms): 545 s on 8 vCPUs (AMD EPYC 9755).", "r²SCAN single points in our DFT code, with a search for lower electronic states (96 atoms): 282 s on 8 vCPUs (AMD EPYC 9755).", "the phases, bands and saddle relaxed again in PBEsol, in our DFT code, with steps from PET-MAD (96 atoms): 344 s on 8 vCPUs (AMD EPYC 9755).", "PBEsol single points in our DFT code, with a search for lower electronic states (96 atoms): 63 s on 8 vCPUs (AMD EPYC 9755).", "the phases, bands and saddle relaxed again in LDA, in our DFT code, with steps from PET-MAD (96 atoms): 323 s on 8 vCPUs (AMD EPYC 9755).", "LDA single points in our DFT code, with a search for lower electronic states (96 atoms): 63 s on 8 vCPUs (AMD EPYC 9755).", "HSE06 single points in our DFT code, with a search for lower electronic states (96 atoms): 49 s on one H100.", "r²SCAN+rVV10 single points in our DFT code, with a search for lower electronic states and Berry phases (96 atoms): 431 s on 8 vCPUs (AMD EPYC 9755).", "r²SCAN single points in our DFT code, with a search for lower electronic states and Berry phases (96 atoms): 374 s on 8 vCPUs (AMD EPYC 9755).", "PBEsol single points in our DFT code, with a search for lower electronic states and Berry phases (96 atoms): 103 s on 8 vCPUs (AMD EPYC 9755).", "LDA single points in our DFT code, with a search for lower electronic states and Berry phases (96 atoms): 77 s on 8 vCPUs (AMD EPYC 9755)."]}